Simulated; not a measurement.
{"formula": "Cs2PbCl2F2", "space_group": "I4/mmm", "property": "Bader charges", "method": {"name": "r²SCAN+rVV10, with Bader's analysis of the density", "program": "our DFT code", "known_error": "In our tests on over 100 crystals, our DFT code's and VASP's mean charges of an element differed by 0.01 e in the median, and by about 0.3 e at most, in perchlorates, where our DFT code's match a calculation with all the electrons."}, "notes": ["A Bader charge is not an oxidation state: in a salt it's usually smaller, and in an alloy it also counts how the atoms share the space.", "Our own script averages the atoms' charges, and gives any maximum of the density on a bond between two like atoms of a non-metal or metalloid to those atoms.", "The values leave out spin–orbit coupling.", "The remaining notes are on the crystal's structure and ground state.", "Without spin–orbit coupling, the gap in r²SCAN+rVV10 of a halide of Tl or Pb is typically about 10% too narrow.", "With spin–orbit coupling a gap in r²SCAN+rVV10 is usually too narrow, so it needn't be nearer the real one than the gap without."], "structure": {"cell": {"a": 4.868, "c": 17.085}, "sites": [["Cs", "4e", 0, 0, 0.3695], ["Pb", "2a", 0, 0, 0], ["Cl", "4e", 0, 0, 0.1689], ["F", "4c", 0, 0.5, 0]], "relaxed_in": "r²SCAN+rVV10", "starting_structure": "a calculated one, made by putting other elements into a structure from the Materials Project or the Crystallography Open Database and relaxing it with the learned potential PET-OMat"}, "values": {"mean_charges_e": {"Cs": 0.87, "Pb": 1.47, "Cl": -0.78, "F": -0.83}, "mean_basin_volumes_Å3": {"Cs": 36.4, "Pb": 21.6, "Cl": 36.2, "F": 16.7}}, "ground_state": {"method": "r²SCAN+rVV10", "program": "our DFT code", "energy_above_hull_meV_per_atom": 29, "magnetic_order": "none"}, "run_times": {"this_property": ["Our DFT code, r²SCAN+rVV10 single point with Bader charges (7 atoms, 243 k-points): 26 s on 4 vCPUs (Intel Xeon)."]}}